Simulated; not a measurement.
{"formula": "CsHgRhCl6", "space_group": "P312", "property": "spin–orbit splittings at the band edges", "method": {"name": "r²SCAN with spin–orbit coupling", "program": "dft", "known_error": "In our tests on 11 semiconductors with no atom heavier than tellurium, r²SCAN's split-off energies were typically 5% under the measured ones (in Carrier and Wei, arXiv:cond-mat/0403409), while its gaps are usually too narrow, and its spin splittings have had only one test against measurement (Sakano et al., arXiv:1205.3005)."}, "notes": ["The bands, and so the gap, were made self-consistent with spin–orbit coupling, with no atom moved.", "Coordinates of k are in the reciprocal axes of the conventional cell.", "The remaining notes are on the crystal's structure and ground state.", "In our tests on compounds of Rh, Ir, Pd, Pt or Au with oxygen or a halogen, the gap in r²SCAN+rVV10 was typically 30 to 50% narrower than HSE06's, which may itself be too wide."], "structure": {"cell": {"a": 6.564, "c": 7.612}, "sites": [["Cs", "1a", 0, 0, 0], ["Hg", "1d", "1/3", "2/3", 0.5], ["Rh", "1f", "2/3", "1/3", 0.5], ["Cl", "6l", 0.3813, 0.0392, 0.6795]], "relaxed_in": "r²SCAN+rVV10", "starting_structure": "a calculated one from the Alexandria database"}, "values": {"r²SCAN_gap_without_the_coupling_eV": 2.31, "r²SCAN_gap_with_the_coupling_eV": 2.27, "valence_top_at": "near k = (0.54, −0.08, 0.08)", "conduction_bottom_at": "near k = (0.67, −0.33, 0.08)", "valence_spin_splitting_meV": 26, "valence_spin_splitting_coefficient_α_eV_Å": 0.14, "conduction_spin_splitting_meV": 4}, "ground_state": {"method": "r²SCAN+rVV10", "program": "dft", "energy_above_hull_meV_per_atom": 52, "magnetic_order": "none"}, "notes_on_the_results": {"notes": ["Without the coupling, neither edge is a threefold level that lies clear of the other bands, so no split-off energy is given.", "Spins at the valence edge: the band's two branches lie 26 meV apart. The edge lies 0.105 Å⁻¹ from M, where time reversal makes them meet, and 7.5 meV higher than the band there. Near M they part by 2αk, with a linear coefficient α of 0.14 eV Å roughly along [0 1 0] and next to nothing across it. The spins keep mostly to one axis, along [0 1 −1]. Their component along it makes up 98% of their squared length, with each direction of k weighted by its splitting squared. The points that are equivalent to it, or nearly, have other axes, and over them all the share is 59%. Rashba's pattern makes up 15% of the spins' squared length, with the same weights.", "Spins at the conduction edge: the band's two branches lie 3.5 meV apart. The edge is a valley away from the k-points at which time reversal makes them meet, so it has no linear coefficient. Of such points the band comes nearest to the edge at L, 44 meV higher, near which its branches part by 2αk, with α of 0.06 eV Å roughly along [0 1 −1] and next to nothing across it."]}, "run_times": {"this_property": ["r²SCAN single point, 2 runs (9 atoms): 5 s (48 k-points) and 16 s (150 k-points) on 4 vCPUs.", "r²SCAN single point with band energies, 3 runs (9 atoms, 48 k-points): from 8 s (bands at 29 k-points) to 20 s (bands at 35 k-points) on 4 vCPUs, summing to 37 s.", "r²SCAN+SOC single point with band energies (9 atoms, 48 k-points, with a search for the band edges over many further k-points): 28 s on 16 vCPUs (Intel Xeon).", "Together these used 11 vCPU-minutes."]}}